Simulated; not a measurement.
{"formula": "C12H10BrN3O2S", "space_group": "P-1", "property": "refractive index and optical absorption", "method": {"name": "r²SCAN+rVV10 by independent particles, moved to HSE06's gap, without excitons, local fields, phonons or spin–orbit coupling", "program": "dft", "known_error": "In our tests on three crystals of molecules or rare-gas atoms the refractive index was 6 to 9% too high, partly because their relaxed cells are denser than the measured ones."}, "notes": ["Local fields, which are strong in a molecule or a molecular ion, would lower the index most along its bonds, and can halve the birefringence, though they hardly changed a carbonate's.", "The onsets rest on HSE06's gap, which is too narrow in such crystals, and leave out excitons, which lower a real edge and so take back much of that error, or reverse it. In our two tests, that gap lay 0.3 and 0.4 eV above the measured edge of absorption.", "Coordinates of k are in the reciprocal axes of the conventional cell."], "caution": "The crystal's structure or ground state is in some doubt; see the notes after the results.", "structure": {"cell": {"a": 6.643, "b": 8.12, "c": 12.432, "alpha": 106.85, "beta": 95.65, "gamma": 95.82}, "sites": [["C", "2i", 0.0064, 0.0511, 0.1825], ["C", "2i", 0.065, 0.8722, 0.1549], ["C", "2i", 0.1567, 0.8987, 0.7477], ["C", "2i", 0.2178, 0.0006, 0.6742], ["C", "2i", 0.2466, 0.3426, 0.4304], ["C", "2i", 0.2499, 0.7564, 0.7479], ["C", "2i", 0.3168, 0.4556, 0.3722], ["C", "2i", 0.3235, 0.2642, 0.041], ["C", "2i", 0.3444, 0.1999, 0.4306], ["C", "2i", 0.4147, 0.713, 0.6855], ["C", "2i", 0.4854, 0.432, 0.316], ["C", "2i", 0.4878, 0.8265, 0.6274], ["H", "2i", 0.0541, 0.2195, 0.8324], ["H", "2i", 0.0942, 0.8283, 0.0669], ["H", "2i", 0.1159, 0.3654, 0.4755], ["H", "2i", 0.1478, 0.4318, 0.1258], ["H", "2i", 0.204, 0.8699, 0.2094], ["H", "2i", 0.2011, 0.6772, 0.7998], ["H", "2i", 0.2933, 0.1122, 0.4764], ["H", "2i", 0.3022, 0.0231, 0.0611], ["H", "2i", 0.3234, 0.5184, 0.0518], ["H", "2i", 0.4592, 0.4783, 0.7277], ["O", "2i", 0.1309, 0.1119, 0.6502], ["O", "2i", 0.3927, 0.9659, 0.625], ["N", "2i", 0.0886, 0.1711, 0.1451], ["N", "2i", 0.2376, 0.1358, 0.0782], ["N", "2i", 0.2495, 0.4146, 0.0694], ["S", "2i", 0.4875, 0.7741, 0.0411], ["Br", "2i", 0.1676, 0.6407, 0.3656]], "relaxed_in": "r²SCAN+rVV10", "starting_structure": "a measured one from the Crystallography Open Database"}, "values": {"refractive_index_at_long_wavelengths": 1.93, "electronic_permittivity": 3.8, "refractive_index_at_589_nm": 2.09, "refractive_index_at_589_nm_by_polarisation": {"at 50° from c": 1.59, "at 19° from b": 2.07, "at 29° from a": 2.61}, "birefringence_at_long_wavelengths": 0.692, "birefringence_at_589_nm": 1.016, "abbe_number": 4.5, "onset_of_direct_absorption_at_1_per_μm_eV": 2.76, "onset_above_band_gap_eV": 0.13, "onset_of_direct_absorption_at_10_per_μm_eV": 2.8, "direct_absorption_at_589_nm_per_μm": 0, "efficiency_of_an_ideal_solar_cell_0.5_μm_thick_by_direct_absorption_percent": 7.3}, "ground_state": {"method": "r²SCAN+rVV10", "program": "dft", "energy_above_hull_meV_per_atom": 283, "magnetic_order": "none"}, "notes_on_the_results": {"notes": ["Every transition is moved up by 0.69 eV, which makes the least direct gap 2.76 eV, as in HSE06. The band gap in HSE06 is 2.64 eV, and without phonons nothing is absorbed between the two.", "The transition across r²SCAN+rVV10's least direct gap, at a point near k = (0.47, 0.04, 0.1), is weak: its Kane energy 2|p|²/m is 0.10 eV, as a mean over polarisations. The first transition at that point whose mean Kane energy is 1 eV or more lies 1.62 eV higher. But absorption is strong just above that gap, so the transition across the least direct gap doesn't describe the edge.", "Some polarisation reaches 1 per μm at 2.76 eV, and at 3.26 eV all of them do, a spread of 0.50 eV. The first polarisation lies at 35° from a and the last at 47° from c, 78° apart.", "Up to 10 eV, the mean ε₂, smoothed by 0.1 eV, has 5 peaks, of which the lowest in energy and the most prominent are 4.3 at 2.9 eV, 3.8 at 3.3 eV, 3.6 at 4.5 eV and 2.7 at 9.4 eV.", "The mean indices, the absorption, its onsets and the efficiency are from n and k averaged over the three principal polarisations, whose permittivities are the eigenvalues of the complex tensor. The electronic permittivity is the mean of those eigenvalues in the static limit, and so needn't be the mean index squared.", "Sunlight (AM1.5G) offers 4.6 mA/cm² above the band gap of 2.64 eV, of which a film 500 nm thick on a mirror, with no reflection at its front, absorbs 3.4 by direct transitions. With only the radiative loss of a perfect absorber with that gap, a film's efficiency would be 7.3%.", "The remaining notes are on the crystal's structure and ground state.", "Its cell's c ends 7% shorter than in the measured structure from which it began. The calculation leaves out thermal and zero-point expansion.", "In our tests on crystals of molecules, so narrow a gap in r²SCAN+rVV10 was typically 25 to 40% narrower than HSE06's, which may itself be too narrow."]}, "run_times": {"this_property": ["HSE06 single point with band energies (58 atoms, 18 k-points, bands at 8 k-points): 42 s on 32 vCPUs (Intel Xeon).", "r²SCAN+rVV10 single point with independent-particle optics (58 atoms, 32 k-points, 246 bands, k·p interpolation between the k-points): 49 s on 16 vCPUs (Intel Xeon).", "r²SCAN+rVV10 single point with independent-particle optics (58 atoms, 32 k-points, 1 k-point for the optics, 77 empty bands): 61 s on 16 vCPUs (Intel Xeon).", "Together these used 52 vCPU-minutes."]}}